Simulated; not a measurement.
{"formula": "La3Sb", "space_group": "Pm-3m", "property": "orbital make-up of the electronic states", "method": {"name": "r²SCAN+rVV10, with Löwdin's projections of the states", "program": "our DFT code", "known_error": "In our tests on 61 crystals, our DFT code and VASP agreed within 0.05 eV on a centre and 1 point on a share nine times in ten, but another choice of orbitals often changes a share by 10 to 60% of itself, and typically moves a centre by 0.1 eV, or by 0.3 for an early metal's d and 0.7 for a metal's p."}, "notes": ["Our DFT code projects the states on free atoms' orbitals, made orthogonal by Löwdin's method, and our own script averages over energy, so counts and shares are approximate.", "A shell's centre is the mean energy of the middle 80% of its filled states, over all its element's atoms, and its marks are the means around their 10% and 90% points. Its count includes its share of the bonds, so a formally empty shell has one too.", "Energies are from the Fermi level, and states are counted down to −12 eV, or −17 for La 5d, Sb 5s and Sb 5p. A shell may have gaps between its marks, so its centre is a mean and needn't be a level. Weight in a distant band can pull a mark far out, and the centre too.", "Densities of states are of both spins, and are converged to about 5%, except beside narrow peaks and in dips. Those at the Fermi level are averaged over about 0.1 eV, so beside a steep edge they take in its tail.", "The rest of the states lies in shells that aren't named, such as most elements' outer s, or in no orbital, as between the atoms. Most metals' empty p shells aren't projected on, so their neighbours' counts and shares take in part of that weight.", "The d shell of La is wide enough to take in part of the neighbours' states, so its weight in the filled states and at the Fermi level can be too high.", "The f shell of La is empty in the free atom, so its count is mixed in from other states, and its weight in the filled states and at the Fermi level depends much on the projection.", "These states are calculated without spin–orbit coupling, which would split Sb 5p."], "caution": "The crystal's structure or ground state is in some doubt; see the notes after the results.", "values": {"filled_shells": {"La 5d": {"electrons_per_atom": 2.4, "centre_eV": -1.35, "lower_mark_eV": -4.5, "upper_mark_eV": -0.2}, "La 4f": {"electrons_per_atom": 0.1, "centre_eV": -1.01, "lower_mark_eV": -3.0, "upper_mark_eV": -0.1}, "Sb 5s": {"electrons_per_atom": 1.5, "centre_eV": -9.44, "lower_mark_eV": -9.7, "upper_mark_eV": -9.3}, "Sb 5p": {"electrons_per_atom": 3.5, "centre_eV": -2.82, "lower_mark_eV": -3.6, "upper_mark_eV": -2.0}}, "states_at_the_fermi_level_per_eV_per_atom": 1.11, "mean_states_per_eV_per_atom_in_ranges_from_the_fermi_level": {"−1.5 to 0 eV": 0.9, "−0.3 to 0 eV": 1.29, "0 to 0.3 eV": 0.9, "0 to 1.5 eV": 1.26}, "shares_at_the_fermi_level_percent": {"La 5d": 79, "La 4f": 9, "Sb 5p": 4, "the rest": 8}, "states_at_the_fermi_level_per_eV_per_atom_of_its_element": {"La 5d": 1.17, "La 4f": 0.14, "Sb 5s": 0.009, "Sb 5p": 0.16}}, "structure": {"cell": {"a": 4.972}, "sites": [["La", "3c", 0, 0.5, 0.5], ["Sb", "1a", 0, 0, 0]], "relaxed_in": "r²SCAN+rVV10", "starting_structure": "a calculated one from the Alexandria database"}, "ground_state": {"method": "r²SCAN+rVV10", "program": "our DFT code", "energy_above_hull_meV_per_atom": 73, "magnetic_order": "none"}, "notes_on_the_results": {"notes": ["Within 1.5 eV of the Fermi level the density of states, per eV and atom and averaged over about 0.1 eV, is highest (1.80) at +0.70 eV. Within 1.5 eV of the Fermi level it is lowest (0.25) at the lower end of that range.", "The remaining notes are on the crystal's structure and ground state.", "Another structure of this formula, one built by analogy with a form of Y₃Sb, in space group P4_2/n, lies 45 meV per atom below the crystal."]}, "run_times": {"this_property": ["Our DFT code, r²SCAN+rVV10 single point with density of states (4 atoms, 7×7×7 k-mesh, 13×13×13 k-mesh for the density of states): 25 s on 4 vCPUs (Intel Xeon)."]}}